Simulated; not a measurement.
{"series": "dissociative adsorption, as the site changes (reaction: SiH₂Cl₂(g) → SiHCl₂* + H*; crystal: Si; face: (001)-2×1; cover of the other sites: none; site's atoms: Si and Ge)", "what_changes": "the site", "about": "These values are gathered from the members' own records, and the series may have further members that aren't given here. A pair of members is compared in the methods that have both. The methods disagree on it if two put it in opposite orders, each by more than any stated margin, and it's otherwise too close to tell if one is within that margin. Signs are counted likewise. A percentage is null where the mean size is within the margin. Agreement between methods doesn't show that they're right.", "quantities": [{"quantity": "the barrier from the lowest earlier minimum on the surface to the saddle, in eV", "methods_and_checks": ["Plane-wave PAW DFT on slabs in the DFT code, with no zero-point terms. A learned potential proposed the structures, r²SCAN+rVV10 converged them, and any other method is a single point on those. This sort of step missed our check against measurements. Against 3 measured activation energies of hydrides' and HCl's sticking on Si(001) and Ge(001), with zero-point terms added and the lowest of our mechanisms for each, r²SCAN+rVV10 was off by 0.33 eV on average (98% of their mean size), and too low in each. On the same structures the error was 0.26 eV (77%) in HSE06-D3(BJ), 0.21 eV (62%) in rev-vdW-DF2, 0.19 eV (57%) in RPBE. An apparent activation energy of sticking is only a rough measure of the saddle's energy from the gas. RPBE has no dispersion term, so can put a state that dispersion binds, as it does a large adsorbed molecule, far too high. The methods' agreement is therefore also counted without it."], "members": [{"member": "at neighbouring atoms of two dimers in one row (bare Si and bare Ge)", "note": "Its own record lists a doubt.", "r²SCAN+rVV10": 0.37, "HSE06-D3(BJ)": 0.47, "rev-vdW-DF2": 0.41, "RPBE": 0.43}, {"member": "at the two atoms of one dimer (bare Si and bare Ge)", "note": "Its own record lists a doubt.", "r²SCAN+rVV10": 0.34, "HSE06-D3(BJ)": 0.42, "rev-vdW-DF2": 0.47, "RPBE": 0.37}], "agreement": {"margin": 0.03, "all methods but RPBE": {"on_each_member's_sign": {"agree": 2, "disagree": 0}, "on_each_pair's_order": {"agree": 0, "disagree": 1}}, "all methods": {"on_each_member's_sign": {"agree": 2, "disagree": 0}, "on_each_pair's_order": {"agree": 0, "disagree": 1}}, "HSE06-D3(BJ) against r²SCAN+rVV10": {"on_each_member's_sign": {"agree": 2, "disagree": 0}, "on_each_pair's_order": {"agree": 0, "disagree": 0, "too_close_to_tell": 1}, "mean_difference": 0.09, "mean_absolute_difference_as_percent_of_the_mean_size": 25.4, "mean_absolute_difference_in_changes_between_members_as_percent_of_their_mean_size": null}, "rev-vdW-DF2 against r²SCAN+rVV10": {"on_each_member's_sign": {"agree": 2, "disagree": 0}, "on_each_pair's_order": {"agree": 0, "disagree": 0, "too_close_to_tell": 1}, "mean_difference": 0.085, "mean_absolute_difference_as_percent_of_the_mean_size": 23.9, "mean_absolute_difference_in_changes_between_members_as_percent_of_their_mean_size": null}, "RPBE against r²SCAN+rVV10": {"on_each_member's_sign": {"agree": 2, "disagree": 0}, "on_each_pair's_order": {"agree": 0, "disagree": 0, "too_close_to_tell": 1}, "mean_difference": 0.045, "mean_absolute_difference_as_percent_of_the_mean_size": 12.7, "mean_absolute_difference_in_changes_between_members_as_percent_of_their_mean_size": null}}}, {"quantity": "the largest rise on the whole way from the reactants to the products, any desorption included, in eV", "methods_and_checks": ["Plane-wave PAW DFT on slabs in the DFT code, with no zero-point terms. A learned potential proposed the structures, r²SCAN+rVV10 converged them, and any other method is a single point on those. This sort of step missed our check against measurements. Against 3 measured activation energies of hydrides' and HCl's sticking on Si(001) and Ge(001), with zero-point terms added and the lowest of our mechanisms for each, r²SCAN+rVV10 was off by 0.33 eV on average (98% of their mean size), and too low in each. On the same structures the error was 0.26 eV (77%) in HSE06-D3(BJ), 0.21 eV (62%) in rev-vdW-DF2, 0.19 eV (57%) in RPBE. An apparent activation energy of sticking is only a rough measure of the saddle's energy from the gas. RPBE has no dispersion term, so can put a state that dispersion binds, as it does a large adsorbed molecule, far too high. The methods' agreement is therefore also counted without it."], "members": [{"member": "at neighbouring atoms of two dimers in one row (bare Si and bare Ge)", "note": "Its own record lists a doubt.", "r²SCAN+rVV10": 0.37, "HSE06-D3(BJ)": 0.47, "rev-vdW-DF2": 0.41, "RPBE": 0.62}, {"member": "at the two atoms of one dimer (bare Si and bare Ge)", "note": "Its own record lists a doubt.", "r²SCAN+rVV10": 0.34, "HSE06-D3(BJ)": 0.42, "rev-vdW-DF2": 0.47, "RPBE": 0.52}], "agreement": {"margin": 0.03, "all methods but RPBE": {"on_each_member's_sign": {"agree": 2, "disagree": 0}, "on_each_pair's_order": {"agree": 0, "disagree": 1}}, "all methods": {"on_each_member's_sign": {"agree": 2, "disagree": 0}, "on_each_pair's_order": {"agree": 0, "disagree": 1}}, "HSE06-D3(BJ) against r²SCAN+rVV10": {"on_each_member's_sign": {"agree": 2, "disagree": 0}, "on_each_pair's_order": {"agree": 0, "disagree": 0, "too_close_to_tell": 1}, "mean_difference": 0.09, "mean_absolute_difference_as_percent_of_the_mean_size": 25.4, "mean_absolute_difference_in_changes_between_members_as_percent_of_their_mean_size": null}, "rev-vdW-DF2 against r²SCAN+rVV10": {"on_each_member's_sign": {"agree": 2, "disagree": 0}, "on_each_pair's_order": {"agree": 0, "disagree": 0, "too_close_to_tell": 1}, "mean_difference": 0.085, "mean_absolute_difference_as_percent_of_the_mean_size": 23.9, "mean_absolute_difference_in_changes_between_members_as_percent_of_their_mean_size": null}, "RPBE against r²SCAN+rVV10": {"on_each_member's_sign": {"agree": 2, "disagree": 0}, "on_each_pair's_order": {"agree": 0, "disagree": 0, "too_close_to_tell": 1}, "mean_difference": 0.215, "mean_absolute_difference_as_percent_of_the_mean_size": 60.6, "mean_absolute_difference_in_changes_between_members_as_percent_of_their_mean_size": null}}}, {"quantity": "the saddle's energy from the gas, in eV", "methods_and_checks": ["Plane-wave PAW DFT on slabs in the DFT code, with no zero-point terms. A learned potential proposed the structures, r²SCAN+rVV10 converged them, and any other method is a single point on those. This sort of step missed our check against measurements. Against 3 measured activation energies of hydrides' and HCl's sticking on Si(001) and Ge(001), with zero-point terms added and the lowest of our mechanisms for each, r²SCAN+rVV10 was off by 0.33 eV on average (98% of their mean size), and too low in each. On the same structures the error was 0.26 eV (77%) in HSE06-D3(BJ), 0.21 eV (62%) in rev-vdW-DF2, 0.19 eV (57%) in RPBE. An apparent activation energy of sticking is only a rough measure of the saddle's energy from the gas. RPBE has no dispersion term, so can put a state that dispersion binds, as it does a large adsorbed molecule, far too high. The methods' agreement is therefore also counted without it."], "members": [{"member": "at neighbouring atoms of two dimers in one row (bare Si and bare Ge)", "note": "Its own record lists a doubt.", "r²SCAN+rVV10": -0.08, "HSE06-D3(BJ)": -0.14, "rev-vdW-DF2": -0.03, "RPBE": 0.62}, {"member": "at the two atoms of one dimer (bare Si and bare Ge)", "note": "Its own record lists a doubt.", "r²SCAN+rVV10": -0.17, "HSE06-D3(BJ)": -0.23, "rev-vdW-DF2": -0.03, "RPBE": 0.52}], "agreement": {"margin": 0.03, "all methods but RPBE": {"on_each_member's_sign": {"agree": 0, "disagree": 0, "too_close_to_tell": 2}, "on_each_pair's_order": {"agree": 0, "disagree": 0, "too_close_to_tell": 1}}, "all methods": {"on_each_member's_sign": {"agree": 0, "disagree": 2}, "on_each_pair's_order": {"agree": 0, "disagree": 0, "too_close_to_tell": 1}}, "HSE06-D3(BJ) against r²SCAN+rVV10": {"on_each_member's_sign": {"agree": 2, "disagree": 0}, "on_each_pair's_order": {"agree": 1, "disagree": 0}, "mean_difference": -0.06, "mean_absolute_difference_as_percent_of_the_mean_size": 48.0, "mean_absolute_difference_in_changes_between_members_as_percent_of_their_mean_size": 0.0}, "rev-vdW-DF2 against r²SCAN+rVV10": {"on_each_member's_sign": {"agree": 0, "disagree": 0, "too_close_to_tell": 2}, "on_each_pair's_order": {"agree": 0, "disagree": 0, "too_close_to_tell": 1}, "mean_difference": 0.095, "mean_absolute_difference_as_percent_of_the_mean_size": 76.0, "mean_absolute_difference_in_changes_between_members_as_percent_of_their_mean_size": 100.0}, "RPBE against r²SCAN+rVV10": {"on_each_member's_sign": {"agree": 0, "disagree": 2}, "on_each_pair's_order": {"agree": 1, "disagree": 0}, "mean_difference": 0.695, "mean_absolute_difference_as_percent_of_the_mean_size": 556.0, "mean_absolute_difference_in_changes_between_members_as_percent_of_their_mean_size": 11.1}}}, {"quantity": "the adsorption energy, in eV", "methods_and_checks": ["Plane-wave PAW DFT on slabs in the DFT code, with no zero-point terms. A learned potential proposed the structures, r²SCAN+rVV10 converged them, and any other method is a single point on those. This sort of step missed our check against measurements. Against 3 measured activation energies of hydrides' and HCl's sticking on Si(001) and Ge(001), with zero-point terms added and the lowest of our mechanisms for each, r²SCAN+rVV10 was off by 0.33 eV on average (98% of their mean size), and too low in each. On the same structures the error was 0.26 eV (77%) in HSE06-D3(BJ), 0.21 eV (62%) in rev-vdW-DF2, 0.19 eV (57%) in RPBE. An apparent activation energy of sticking is only a rough measure of the saddle's energy from the gas. RPBE has no dispersion term, so can put a state that dispersion binds, as it does a large adsorbed molecule, far too high. The methods' agreement is therefore also counted without it."], "members": [{"member": "at neighbouring atoms of two dimers in one row (bare Si and bare Ge)", "note": "Its own record lists a doubt.", "r²SCAN+rVV10": -0.45, "HSE06-D3(BJ)": -0.6, "rev-vdW-DF2": -0.44, "RPBE": 0.19}, {"member": "at the two atoms of one dimer (bare Si and bare Ge)", "note": "Its own record lists a doubt.", "r²SCAN+rVV10": -0.51, "HSE06-D3(BJ)": -0.66, "rev-vdW-DF2": -0.5, "RPBE": 0.14}], "agreement": {"margin": 0.03, "all methods but RPBE": {"on_each_member's_sign": {"agree": 2, "disagree": 0}, "on_each_pair's_order": {"agree": 1, "disagree": 0}}, "all methods": {"on_each_member's_sign": {"agree": 0, "disagree": 2}, "on_each_pair's_order": {"agree": 1, "disagree": 0}}, "HSE06-D3(BJ) against r²SCAN+rVV10": {"on_each_member's_sign": {"agree": 2, "disagree": 0}, "on_each_pair's_order": {"agree": 1, "disagree": 0}, "mean_difference": -0.15, "mean_absolute_difference_as_percent_of_the_mean_size": 31.2, "mean_absolute_difference_in_changes_between_members_as_percent_of_their_mean_size": 0.0}, "rev-vdW-DF2 against r²SCAN+rVV10": {"on_each_member's_sign": {"agree": 2, "disagree": 0}, "on_each_pair's_order": {"agree": 1, "disagree": 0}, "mean_difference": 0.01, "mean_absolute_difference_as_percent_of_the_mean_size": 2.1, "mean_absolute_difference_in_changes_between_members_as_percent_of_their_mean_size": 0.0}, "RPBE against r²SCAN+rVV10": {"on_each_member's_sign": {"agree": 0, "disagree": 2}, "on_each_pair's_order": {"agree": 1, "disagree": 0}, "mean_difference": 0.645, "mean_absolute_difference_as_percent_of_the_mean_size": 134.4, "mean_absolute_difference_in_changes_between_members_as_percent_of_their_mean_size": 16.7}}}, {"quantity": "the reaction energy, in eV", "methods_and_checks": ["Plane-wave PAW DFT on slabs in the DFT code, with no zero-point terms. A learned potential proposed the structures, r²SCAN+rVV10 converged them, and any other method is a single point on those. This sort of step missed our check against measurements. Against 3 measured activation energies of hydrides' and HCl's sticking on Si(001) and Ge(001), with zero-point terms added and the lowest of our mechanisms for each, r²SCAN+rVV10 was off by 0.33 eV on average (98% of their mean size), and too low in each. On the same structures the error was 0.26 eV (77%) in HSE06-D3(BJ), 0.21 eV (62%) in rev-vdW-DF2, 0.19 eV (57%) in RPBE. An apparent activation energy of sticking is only a rough measure of the saddle's energy from the gas. RPBE has no dispersion term, so can put a state that dispersion binds, as it does a large adsorbed molecule, far too high. The methods' agreement is therefore also counted without it."], "members": [{"member": "at neighbouring atoms of two dimers in one row (bare Si and bare Ge)", "note": "Its own record lists a doubt.", "r²SCAN+rVV10": -1.98, "HSE06-D3(BJ)": -2.05, "rev-vdW-DF2": -1.53, "RPBE": -0.89}, {"member": "at the two atoms of one dimer (bare Si and bare Ge)", "note": "Its own record lists a doubt. In RPBE another of its products lies lower.", "r²SCAN+rVV10": -2.16, "HSE06-D3(BJ)": -2.29, "rev-vdW-DF2": -1.89, "RPBE": -1.2}], "agreement": {"margin": 0.03, "all methods but RPBE": {"on_each_member's_sign": {"agree": 2, "disagree": 0}, "on_each_pair's_order": {"agree": 1, "disagree": 0}}, "all methods": {"on_each_member's_sign": {"agree": 2, "disagree": 0}, "on_each_pair's_order": {"agree": 1, "disagree": 0}}, "HSE06-D3(BJ) against r²SCAN+rVV10": {"on_each_member's_sign": {"agree": 2, "disagree": 0}, "on_each_pair's_order": {"agree": 1, "disagree": 0}, "mean_difference": -0.1, "mean_absolute_difference_as_percent_of_the_mean_size": 4.8, "mean_absolute_difference_in_changes_between_members_as_percent_of_their_mean_size": 33.3}, "rev-vdW-DF2 against r²SCAN+rVV10": {"on_each_member's_sign": {"agree": 2, "disagree": 0}, "on_each_pair's_order": {"agree": 1, "disagree": 0}, "mean_difference": 0.36, "mean_absolute_difference_as_percent_of_the_mean_size": 17.4, "mean_absolute_difference_in_changes_between_members_as_percent_of_their_mean_size": 100.0}, "RPBE against r²SCAN+rVV10": {"on_each_member's_sign": {"agree": 2, "disagree": 0}, "on_each_pair's_order": {"agree": 1, "disagree": 0}, "mean_difference": 1.02, "mean_absolute_difference_as_percent_of_the_mean_size": 49.5, "mean_absolute_difference_in_changes_between_members_as_percent_of_their_mean_size": 72.2}}}]}